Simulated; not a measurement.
{"material": "R3m NiS(11-20) on Im-3m K(110)", "family": "joints between two conductors", "design": {"substrate": "K", "film": "NiS", "fit": 1}, "method": "One abrupt interface between two stoichiometric slabs in vacuum, at 0 K, with the film strained to the substrate. Indices are on the axes of each space group's standard setting. Each crystal was relaxed beforehand in r²SCAN+rVV10 in VASP. The learned potential PET-MAD ranked its faces and endings, and with D3 chose the arrangement, and but for magnetic metals and some other magnets set the film's thinning and inner displacements and each slab's far face, which DFT holds as they are. r²SCAN+rVV10 in our DFT code (PAW, 480 eV, dipole correction) relaxed up to 6 Å on each side of the interface, and the same atoms of each slab alone, for up to three pairs of endings. The values are those of the pair with the highest work of separation less the cost of its two cuts, which is the potential's less what the bare slabs gain in DFT.", "check_against_measurements": {"summary": "The works were compared with published values for 30 pairs. The 6 pairs of solid elements, whose values rest on estimated surface energies, were 0.27 J/m² off (root mean square), but the 24 of a metal on a carbide, nitride or boride, mostly measured as liquid drops and then raised by 28% (the median by which the solid metals' calculated surface energies exceed their liquids' measured surface tensions), were 1.3 J/m² too high on average, and their differences hardly beat predicting none (1.15 against 1.26 J/m²). The work functions of 41 faces, nearly all of elements, were 0.31 eV off, and 0.11 eV too low on average. Works between other compounds, and the distance, are unchecked. About a fifth of the library was added after this comparison: most of its magnets, ordered alloys and semimetals, every crystal of over 24 atoms, and those with Pr, Nd or a noble gas.", "properties": {"work of separation": {"bar": "missed, with an error in a change of 1.18 J/m², against a bar of 0.45 and 1.44 for predicting no change", "least_change_taken_as_resolved": "1.45 J/m²"}, "contact potential": {"bar": "missed, with an error in a change of 0.41 eV, against a bar of 0.30 and 0.82 for predicting no change", "least_change_taken_as_resolved": "0.45 eV"}}}, "warnings": ["Nothing tests whether the two crystals would react, or whether this interface could be grown. Other faces, endings or oxygen contents can give very different values."], "caution": "Some of these results are doubtful; see the notes after them.", "substrate": {"formula": "K", "space_group": "Im-3m", "lattice_lengths_A": [5.304, 5.304, 5.304], "face": "(110)", "cells_in_the_ending": 1, "outer_planes_before_relaxing": "K, K at 3.8 Å", "bare_work_function_eV": 2.38}, "film": {"formula": "NiS", "space_group": "R3m", "lattice_lengths_A": [9.471, 9.471, 3.118], "face": "(11-20)", "cells_in_the_ending": 1, "outer_planes_before_relaxing": "Ni, S at 0.3 Å, S at 1.9 Å, Ni at 2.2 Å", "note": "The lattice lengths are the unstrained crystal's, and the bare levels the strained film's.", "bare_work_function_eV": 5.67}, "fit": "7 cells of NiS(11-20) on 6 of K(110), with [1-105] along [1-10], in 119.4 Å² and 150 atoms; the film is strained by +0.6% and −0.6% in the plane and +0.1% along its normal", "values": {"work_of_separation_J_per_m2": 1.7, "shortest_distance_across_A": 2.93, "contact_potential_eV": 3.29}, "standard_errors": {}, "definitions": {"work_of_separation_J_per_m2": "The energy to part the interface into two relaxed slabs, with the film still strained.", "shortest_distance_across_A": "The shortest distance between an atom of the substrate and one of the film.", "contact_potential_eV": "The film's work function less the substrate's, on the bare faces that join."}, "search": ["the learned potential PET-MAD, with D3's dispersion, relaxed 30 placings of 3 pairs of endings, and has a work of separation of 1.63 J/m² for this one", "NiS ends, before relaxing and in one cell of its face, in Ni, S at 0.3 Å, S at 1.9 Å, Ni at 2.2 Å"], "other_endings": [], "bonding": "shortest distance across 2.93 Å (S–K, the film's atom first); contacts within 1.17 times their covalent radii and 0.7 Å of both atoms' shortest: S–K 24.3 per nm² at 2.93–3.50 Å, Ni–K 12.6 per nm² at 3.12–3.65 Å", "structure": {"cell_A": [[-6.125, 4.331, 0.0], [-9.187, -12.992, 0.0], [0.0, 0.0, 40.32]], "symbols": "K K K K K K K K K K K K K K K K K K K K K K K K Ni S Ni S S Ni Ni S Ni S S Ni Ni S Ni S S Ni Ni S Ni S S Ni Ni S Ni S S Ni Ni S Ni S S Ni Ni S Ni S S Ni Ni S Ni S S Ni Ni S Ni S S Ni Ni S Ni S S Ni Ni S Ni S S Ni Ni S Ni S S Ni Ni S Ni S S Ni Ni S Ni S S Ni Ni S Ni S S Ni Ni S Ni S S Ni Ni S Ni S S Ni Ni S Ni S S Ni Ni S Ni S S Ni Ni S Ni S S Ni Ni S Ni S S Ni", "substrate_atoms": 24, "positions_from_the_learned_potential_A": [[-9.19, -6.5, 7.42], [-10.72, -8.66, 11.16], [-8.98, -7.28, 14.33], [-9.85, -8.17, 18.87], [-10.72, -2.17, 7.42], [-12.25, -4.33, 11.16], [-10.54, -2.13, 14.54], [-5.67, -7.01, 18.72], [-6.12, -2.17, 7.42], [-7.66, -4.33, 11.16], [-5.73, -2.3, 14.63], [-8.78, -4.82, 17.39], [-7.65, 2.16, 7.42], [-9.19, -0.0, 11.16], [-7.27, 1.72, 15.63], [-7.87, -1.33, 18.68], [-3.06, 2.16, 7.42], [-4.59, -0.0, 11.16], [-2.76, 1.8, 17.1], [-4.01, -1.38, 18.71], [-13.78, -6.5, 7.42], [-6.12, 4.33, 11.16], [-13.01, -6.32, 15.85], [-14.63, -8.77, 18.62], [-12.87, -10.09, 32.15], [-11.02, -5.62, 32.9], [-12.32, -6.75, 31.52], [-5.45, 3.67, 31.2], [-12.59, -5.97, 29.51], [-11.42, -9.61, 29.17], [-7.92, -11.09, 27.94], [-13.2, -8.83, 27.94], [-11.39, -9.6, 26.69], [-12.68, -5.96, 26.34], [-14.22, -8.99, 24.8], [-12.83, -7.19, 24.59], [-12.5, -9.25, 23.28], [-11.78, -5.74, 23.3], [-12.97, -7.13, 22.11], [-13.96, -9.06, 21.52], [-7.32, -10.09, 18.86], [-12.17, -10.07, 20.63], [-9.81, -3.9, 32.15], [-7.96, 0.57, 32.9], [-9.25, -0.57, 31.52], [-5.45, -7.46, 31.2], [-3.41, -4.11, 29.51], [-8.36, -3.42, 29.17], [-4.86, -4.9, 27.94], [-10.14, -2.65, 27.94], [-8.33, -3.41, 26.69], [-3.49, -4.1, 26.34], [-11.16, -2.86, 24.77], [-3.73, -5.22, 24.37], [-9.38, -3.01, 23.22], [-8.79, 0.5, 22.83], [-4.14, -5.13, 21.87], [-10.95, -2.86, 21.6], [-4.17, -4.23, 19.81], [-9.17, -3.87, 20.71], [-9.81, -9.47, 32.15], [-7.96, -5.0, 32.9], [-9.25, -6.13, 31.52], [-11.58, -8.7, 31.2], [-9.53, -5.35, 29.51], [-8.36, -8.99, 29.17], [-10.98, -6.14, 27.94], [-10.14, -8.21, 27.94], [-8.33, -8.98, 26.69], [-9.62, -5.34, 26.34], [-11.08, -8.49, 24.78], [-9.89, -6.53, 24.42], [-9.44, -8.57, 23.11], [-8.7, -5.15, 23.16], [-10.11, -6.38, 21.92], [-11.16, -8.37, 21.64], [-10.45, -5.41, 19.93], [-8.55, -10.52, 20.59], [-6.75, -3.28, 32.15], [-4.9, 1.19, 32.9], [-6.19, 0.05, 31.52], [-8.52, -2.52, 31.2], [-6.47, 0.83, 29.51], [-5.3, -2.8, 29.17], [-7.92, 0.05, 27.94], [-7.08, -2.03, 27.94], [-5.27, -2.79, 26.69], [-6.56, 0.85, 26.34], [-8.1, -2.17, 24.81], [-6.7, -0.35, 24.56], [-6.38, -2.43, 23.29], [-5.66, 1.09, 23.2], [-6.88, -0.31, 22.07], [-7.77, -2.32, 21.51], [-7.33, 1.64, 18.79], [-5.96, -3.27, 20.63], [-6.75, -8.85, 32.15], [-4.9, -4.38, 32.9], [-6.19, -5.51, 31.52], [-8.52, -8.08, 31.2], [-6.47, -4.73, 29.51], [-11.42, -4.04, 29.17], [-7.92, -5.52, 27.94], [-7.08, -7.6, 27.94], [-11.39, -4.03, 26.69], [-6.56, -4.72, 26.34], [-8.1, -7.85, 24.74], [-6.88, -5.94, 24.45], [-6.34, -7.99, 23.15], [-5.66, -4.52, 23.33], [-6.91, -5.85, 21.94], [-7.89, -7.88, 21.5], [-7.32, -4.81, 19.96], [-12.47, -4.97, 20.68], [-3.69, -2.66, 32.15], [-11.02, -11.19, 32.9], [-3.13, 0.67, 31.52], [-5.45, -1.9, 31.2], [-3.41, 1.45, 29.51], [-2.23, -2.18, 29.17], [-4.86, 0.66, 27.94], [-4.01, -1.41, 27.94], [-2.2, -2.18, 26.69], [-3.49, 1.47, 26.34], [-4.98, -1.67, 24.8], [-3.8, 0.27, 24.45], [-3.33, -1.76, 23.16], [-2.59, 1.66, 23.3], [-3.86, 0.42, 21.92], [-5.04, -1.5, 21.62], [-4.28, 1.36, 19.91], [-2.4, -3.22, 20.66], [-6.75, 2.28, 32.15], [-7.96, -10.57, 32.9], [-9.25, -11.7, 31.52], [-2.39, -1.28, 31.2], [-9.53, -10.92, 29.51], [-5.3, 2.77, 29.17], [-10.98, -11.71, 27.94], [-0.95, -0.79, 27.94], [-5.27, 2.77, 26.69], [-9.62, -10.91, 26.34], [-1.96, -1.01, 24.75], [-9.86, -12.03, 24.34], [-6.32, 3.19, 23.15], [-8.82, -10.67, 22.78], [-10.31, -12.02, 21.81], [-1.81, -1.15, 21.57], [-10.44, -11.07, 19.75], [-6.23, 1.98, 20.72]], "relaxed_positions_A": [[-9.19, -6.5, 7.42], [-10.72, -8.66, 11.16], [-8.99, -6.98, 14.25], [-9.8, -8.13, 19.01], [-10.72, -2.17, 7.42], [-12.25, -4.33, 11.16], [-10.48, -2.25, 14.49], [-5.67, -7.02, 18.87], [-6.12, -2.17, 7.42], [-7.66, -4.33, 11.16], [-5.81, -2.48, 14.65], [-8.74, -4.8, 17.5], [-7.65, 2.16, 7.42], [-9.19, 0.0, 11.16], [-7.24, 1.63, 15.84], [-7.85, -1.41, 18.83], [-3.06, 2.16, 7.42], [-4.59, 0.0, 11.16], [-2.69, 1.89, 17.17], [-3.93, -1.34, 18.84], [-13.78, -6.5, 7.42], [-6.12, 4.33, 11.16], [-13.12, -6.14, 16.02], [-14.63, -8.77, 18.82], [-12.89, -9.98, 32.25], [-11.04, -5.51, 33.0], [-12.33, -6.64, 31.62], [-5.47, 3.78, 31.29], [-12.61, -5.86, 29.6], [-11.44, -9.49, 29.27], [-7.93, -10.98, 28.04], [-13.22, -8.72, 28.04], [-11.41, -9.49, 26.79], [-12.69, -5.84, 26.44], [-14.24, -8.89, 24.9], [-12.87, -7.08, 24.7], [-12.51, -9.16, 23.41], [-11.8, -5.62, 23.34], [-12.99, -7.07, 22.27], [-13.96, -8.96, 21.66], [-7.29, -10.04, 19.03], [-12.12, -10.04, 20.82], [-9.83, -3.79, 32.25], [-7.97, 0.68, 33.0], [-9.27, -0.45, 31.62], [-5.47, -7.35, 31.29], [-3.42, -4.0, 29.6], [-8.37, -3.31, 29.27], [-4.87, -4.79, 28.04], [-10.15, -2.53, 28.04], [-8.34, -3.3, 26.79], [-3.51, -3.99, 26.44], [-11.16, -2.74, 24.89], [-3.74, -5.12, 24.5], [-9.44, -2.92, 23.36], [-8.77, 0.58, 23.03], [-4.08, -5.02, 22.01], [-10.93, -2.75, 21.7], [-4.14, -4.18, 19.93], [-9.11, -3.95, 20.98], [-9.83, -9.36, 32.25], [-7.97, -4.89, 33.0], [-9.27, -6.02, 31.62], [-11.59, -8.59, 31.29], [-9.55, -5.24, 29.6], [-8.37, -8.88, 29.27], [-11.0, -6.03, 28.04], [-10.15, -8.1, 28.04], [-8.34, -8.87, 26.79], [-9.63, -5.23, 26.44], [-11.11, -8.37, 24.9], [-9.9, -6.4, 24.52], [-9.43, -8.47, 23.23], [-8.72, -5.03, 23.24], [-10.06, -6.32, 22.02], [-11.15, -8.28, 21.75], [-10.43, -5.34, 20.0], [-8.54, -10.43, 20.74], [-6.76, -3.17, 32.25], [-4.91, 1.3, 33.0], [-6.21, 0.17, 31.62], [-8.53, -2.4, 31.29], [-6.48, 0.95, 29.6], [-5.31, -2.69, 29.27], [-7.93, 0.16, 28.04], [-7.09, -1.91, 28.04], [-5.28, -2.68, 26.79], [-6.57, 0.96, 26.44], [-8.11, -2.09, 24.91], [-6.76, -0.24, 24.66], [-6.39, -2.33, 23.42], [-5.67, 1.21, 23.25], [-6.89, -0.24, 22.21], [-7.77, -2.26, 21.63], [-7.25, 1.54, 18.98], [-5.91, -3.28, 20.84], [-6.76, -8.74, 32.25], [-4.91, -4.27, 33.0], [-6.21, -5.4, 31.62], [-8.53, -7.97, 31.29], [-6.48, -4.62, 29.6], [-11.44, -3.93, 29.27], [-7.93, -5.41, 28.04], [-7.09, -7.48, 28.04], [-11.41, -3.92, 26.79], [-6.57, -4.61, 26.44], [-8.11, -7.72, 24.85], [-6.86, -5.8, 24.56], [-6.34, -7.88, 23.29], [-5.66, -4.4, 23.4], [-6.92, -5.77, 22.09], [-7.88, -7.82, 21.61], [-7.28, -4.78, 20.07], [-12.43, -5.05, 20.87], [-3.7, -2.55, 32.25], [-11.04, -11.07, 33.0], [-3.14, 0.79, 31.62], [-5.47, -1.78, 31.29], [-3.42, 1.57, 29.6], [-2.25, -2.07, 29.27], [-4.87, 0.78, 28.04], [-4.03, -1.3, 28.04], [-2.22, -2.06, 26.79], [-3.51, 1.58, 26.44], [-5.0, -1.54, 24.91], [-3.8, 0.4, 24.54], [-3.33, -1.66, 23.28], [-2.59, 1.77, 23.37], [-3.82, 0.47, 22.01], [-5.03, -1.45, 21.74], [-4.22, 1.44, 20.0], [-2.38, -3.2, 20.79], [-6.76, 2.4, 32.25], [-7.97, -10.46, 33.0], [-9.27, -11.59, 31.62], [-2.41, -1.17, 31.29], [-9.55, -10.81, 29.6], [-5.31, 2.88, 29.27], [-11.0, -11.6, 28.04], [-0.97, -0.68, 28.04], [-5.28, 2.89, 26.79], [-9.63, -10.79, 26.44], [-1.97, -0.9, 24.85], [-9.89, -11.92, 24.46], [-6.36, 3.3, 23.27], [-8.8, -10.58, 22.97], [-10.25, -11.92, 21.94], [-1.83, -1.06, 21.63], [-10.42, -11.03, 19.87], [-6.19, 1.78, 20.88]], "largest_force_eV_per_A": 0.06}, "notes_on_the_results": {"warnings": ["The joined cell has rearranged, moving an atom of K in K by 2.3 Å and an atom of Ni in NiS by 1.9 Å, and another search could end elsewhere.", "In the joined cell, through much of the slab of K, some distances between neighbours have changed by about 0.4 Å beyond any strain, so it may no longer have the structure that is named.", "Alone, the slab of NiS has rearranged, moving an atom of Ni by 1.6 Å, much as in the joined cell. Its bare levels are that slab's, and the work is measured against it."]}, "run_times": ["structure search with the learned potential PET-MAD and D3 (150 atoms): 444 s on 16 vCPUs (AMD EPYC).", "r²SCAN+rVV10 relaxation of a slab in our DFT code, 2 runs (126 to 150 atoms): 274 to 1,441 s each on 16 vCPUs (AMD EPYC, Intel Xeon).", "r²SCAN+rVV10 single point of a slab in our DFT code, 2 runs (126 to 150 atoms): 100 to 395 s each on 16 vCPUs (AMD EPYC, Intel Xeon).", "r²SCAN+rVV10 relaxation of a slab in our DFT code (24 atoms): 40 s on 16 vCPUs (AMD EPYC).", "r²SCAN+rVV10 single point of a slab in our DFT code (24 atoms): 83 s on 16 vCPUs (Intel Xeon)."]}